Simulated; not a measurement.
{"formula": "YNiSi3", "space_group": "Cmmm", "property": "sound speeds, the Debye temperature, and rough estimates of the thermal conductivity", "method": {"name": "Christoffel's equation for sound, starting from the crystal as relaxed in revPBE+D3", "program": "dft", "run_in": "revPBE+D3", "by_quantity": ["Debye temperature, longitudinal speed of sound, transverse speed of sound: revPBE+D3, from the elastic constants"], "in_general": "The elastic constants, from strained cells in the ground state's own method, give the speeds and the Debye temperature. Cahill's model gives the conductivity of a glass, and Slack's formula a rough one for the crystal, with no scattering calculated and the anharmonicity guessed from Poisson's ratio. In our test on 51 measured crystals, with r²SCAN's elastic constants, Slack's was typically off by a factor of 2.6, either way. The ground state's own program gives the stresses. Our own scripts fit the elastic constants to them, and apply the published formulas."}, "caution": "Some of these results are doubtful; see the notes after them.", "values": {"longitudinal_sound_speed_of_a_polycrystal_in_km/s": 7.3, "shear_sound_speed_of_a_polycrystal_in_km/s": 4.41, "Debye_mean_of_the_sound_speeds_in_km/s": 4.87, "highest_sound_speed_in_any_direction_in_km/s": 8.21, "lowest_sound_speed_in_any_direction_in_km/s": 4.25, "acoustic_impedance_of_a_polycrystal_in_MRayl": 36.1, "Debye_temperature_from_the_elastic_constants_in_K": 581, "least_lattice_thermal_conductivity_at_300_K_by_Cahill's_model_in_W/(m_K)": 1.17, "lattice_thermal_conductivity_at_300_K_by_Slack's_formula_in_W/(m_K)": null}, "structure": {"cell": {"a": 3.864, "b": 20.813, "c": 3.874}, "sites": [["Y", "4i", 0, 0.169, 0], ["Ni", "4j", 0, 0.3893, 0.5], ["Si", "4i", 0, 0.4443, 0], ["Si", "4j", 0, 0.0557, 0.5], ["Si", "4j", 0, 0.2819, 0.5]], "relaxed_in": "revPBE+D3", "starting_structure": "a calculated one from the Materials Project"}, "notes_on_the_results": {"notes": ["Sound, from the elastic constants by the DFT code's revPBE+D3: in a polycrystal 7.30 km/s lengthwise and 4.41 in shear, from a bulk modulus of 135 GPa, a shear modulus of 96.4 GPa and a density of 4.94 g/cm³. Its acoustic impedance is 36.1 MRayl.", "The three waves' speeds in km/s are 7.25, 4.45 and 4.36 along a; 8.21, 4.45 and 4.25 along b; 6.76, 4.36 and 4.25 along c. Over all directions they range from 4.25 to 8.21.", "Debye temperature: 581 K, from a mean speed of 4.87 km/s, which is over the single crystal's directions and weights the slowest waves most.", "Cahill's model gives 1.17 W/(m K) at 300 K for the conductivity that its lattice would have as a glass, which is roughly the least that it could have.", "In revPBE+D3 it is a metal, whose electrons carry and scatter heat, so Slack's estimate is left out.", "A strain moves atoms by up to 0.08 Å, so a constant may depend on the strain's size."]}, "run_times": {"this_calculation": ["revPBE+D3 relaxation in a fixed cell for the elastic constants, 7 runs (10 atoms, 18×18×18 k-mesh): from 52 s (4 steps) to 4.9 min (8 steps) on 16 vCPUs (AMD EPYC), summing to 21 min.", "revPBE+D3 single point for the elastic constants (10 atoms, 18×18×18 k-mesh): 16 s on 16 vCPUs (AMD EPYC).", "Together these used 5.7 vCPU-hours."]}}